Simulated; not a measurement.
{"material": "amorphous Si₆₁K₃₀Mg₉ oxide", "nominal_atomic_percent": {"K": 12.2, "Mg": 3.66, "O": 59.35, "Si": 24.8}, "how_its_cells_were_made": "The learned potential PET-MAD-S 1.6 cooled 6 melts of about 99 atoms (starting temperature 3300 to 4200 K) at 74 to 93 K/ps, with its pressure corrected to DFT's, to 45% of their starting temperature, and then to 300 K in a few ps. VASP, in r²SCAN+rVV10 without spin, then relaxed each glass's atoms and volume at 0 K. Springs kept the hot anions from pairing. So fast a quench leaves more disorder than a real glass has, and the composition may really crystallise or unmix.", "cell": "Number 1 of 6. One cell's values scatter about the glass's.", "atoms_in_the_cell": {"K": 12, "Mg": 4, "O": 60, "Si": 25}, "structure": {"method": "A learned potential's quench, last relaxed in r²SCAN+rVV10 by our DFT code.", "cubic_cell_side_angstrom": 11.602, "positions_angstrom": {"K": [[9.79, 5.91, 6.0], [9.38, 4.56, 1.95], [4.1, 7.67, 1.68], [8.41, 1.3, 8.37], [3.23, 7.35, 9.03], [3.79, 0.51, 10.31], [5.69, 1.46, 5.67], [0.59, 2.95, 4.33], [3.04, 3.18, 7.29], [1.74, 10.9, 2.83], [9.84, 11.29, 4.97], [11.09, 6.53, 10.82]], "Mg": [[8.83, 4.25, 9.91], [0.61, 7.06, 3.19], [3.91, 9.43, 4.93], [3.04, 10.92, 7.42]], "O": [[6.22, 10.02, 1.26], [2.16, 9.95, 5.99], [7.49, 4.19, 5.39], [4.59, 0.49, 1.39], [0.68, 8.69, 4.25], [6.87, 10.39, 8.2], [4.88, 10.43, 6.33], [0.87, 5.08, 7.31], [11.28, 0.98, 9.55], [3.81, 7.61, 4.44], [10.19, 3.48, 11.12], [0.37, 9.71, 9.06], [5.75, 5.22, 0.13], [9.44, 10.27, 8.54], [8.5, 1.74, 5.87], [3.17, 4.97, 0.09], [4.66, 2.75, 0.08], [9.87, 3.8, 4.52], [7.39, 6.01, 7.31], [5.73, 8.16, 7.53], [5.62, 4.0, 7.24], [10.77, 7.46, 1.9], [4.58, 4.14, 9.56], [1.41, 7.53, 6.65], [1.8, 8.4, 10.9], [10.08, 4.58, 8.41], [6.42, 0.19, 3.25], [10.85, 9.1, 11.36], [0.76, 4.02, 9.69], [0.64, 4.55, 0.68], [8.3, 5.8, 10.99], [3.04, 5.59, 6.02], [2.48, 3.66, 2.31], [7.85, 2.51, 3.46], [4.15, 5.07, 3.66], [4.19, 9.99, 8.74], [3.26, 2.7, 4.73], [10.43, 0.51, 0.38], [0.94, 2.08, 11.49], [6.12, 6.6, 9.57], [7.19, 3.43, 9.36], [6.57, 7.69, 0.25], [5.59, 6.02, 5.56], [4.31, 10.14, 3.16], [5.24, 1.75, 8.46], [11.24, 0.03, 7.25], [11.11, 9.23, 6.6], [8.81, 0.27, 2.36], [6.86, 1.76, 1.22], [1.98, 6.32, 2.06], [10.76, 10.16, 2.15], [0.18, 2.61, 7.54], [0.63, 5.81, 4.74], [7.69, 9.82, 10.62], [8.66, 8.92, 1.27], [8.12, 8.07, 8.66], [11.33, 0.96, 2.94], [4.95, 2.8, 2.7], [1.11, 11.03, 11.21], [2.03, 0.78, 8.15]], "Si": [[5.4, 9.78, 7.72], [0.71, 9.49, 10.68], [0.48, 1.13, 8.13], [10.39, 0.16, 1.98], [5.36, 10.94, 2.31], [0.17, 3.5, 11.14], [2.1, 4.92, 1.35], [8.04, 9.64, 9.05], [6.82, 7.19, 8.24], [0.96, 8.86, 5.8], [5.75, 3.22, 8.72], [10.94, 10.16, 7.91], [6.51, 4.99, 6.35], [10.29, 8.85, 1.31], [5.25, 1.99, 1.36], [4.12, 6.13, 4.89], [7.55, 1.21, 2.6], [6.79, 6.28, 11.04], [0.14, 0.73, 11.09], [4.54, 4.29, 11.16], [11.57, 4.09, 8.24], [7.31, 9.13, 0.45], [1.45, 5.99, 6.08], [8.57, 3.0, 4.91], [3.67, 3.52, 3.46]]}}, "density": {"method": "The volume that VASP's r²SCAN+rVV10 gave after the learned potential's quench.", "known_error": "It was 4% from the measured density (root mean square) in 45 oxide glasses and dense films.", "g_per_cm3": 2.37}, "thermal_conductivity": {"method": "Calculated by the harmonic theory of Allen and Feldman, in r²SCAN+rVV10 without spin, by our plane-wave PAW DFT code. That relaxed the cell's atoms again at its volume, to 0.003 eV/Å, and found its force constants by perturbation theory, at 500 eV and Γ. They were interpolated to 4×4×4 wavevectors, with the long-ranged forces of the Born charges. A mode's diffusivity sums its couplings to the others by the heat flux, and we gave that sum's delta function a Gaussian's standard deviation of 1.3 meV, which is four spacings of the lower half of the modes. The modes have Bose–Einstein statistics, and the structure is frozen at every temperature. Anharmonicity, the long free paths of sound waves, any electrons' heat and a film's interfaces are left out.", "known_error": "It usually reads low, and it failed its check on films. For about 55 bulk oxide glasses at room temperature, it gave a median 0.8 of the measured value, and 0.65 to 1.1 for eight in ten. About a quarter of those were measured as diffusivities, which we multiplied by our own heat capacities. For 19 oxide and nitride films the median was 0.8 too, but that range was 0.5 to 1.6, and it predicted the changes between one laboratory's films no better than assuming none. In–Zn and In–Ga–Zn oxides read 0.45 to 0.75, and no oxide of Hf or Zr could be checked. Other temperatures are nearly unchecked, and the cold values can be much lower still, as Si₃N₄'s was at 100 K.", "at_300_k_w_per_m_k": 0.725, "along_x_y_and_z_at_300_k_w_per_m_k": [0.722, 0.779, 0.675], "by_temperature_w_per_m_k": {"100 K": 0.395, "150 K": 0.526, "200 K": 0.615, "250 K": 0.678, "300 K": 0.725, "400 K": 0.79, "500 K": 0.831, "600 K": 0.859}}, "dielectric_response": {"method": "Perturbation theory in r²SCAN+rVV10 by our DFT code, on a shifted 2×2×2 mesh, with the ions' part from the harmonic modes at Γ. One soft mode can dominate that part in a cell.", "known_error": "These weren't themselves checked against measurements. In 356 oxide cells both constants were a median 2% above those of a method in VASP, whose static constant erred by about 25% against measured oxides. That one was 1.6 to 1.8 times too high for five of nine films with much La or Zr, and only 0.4 to 0.6 of the four highest measured constants, those of Nb₂O₅, SrTa₂O₆, LaLuO₃ and a bismuth borate.", "electronic_dielectric_constant": 2.24, "static_dielectric_constant": 6.04, "mean_born_charges_e": {"K": 1.16, "Mg": 1.92, "O": -1.62, "Si": 3.03}}, "run_times": ["r²SCAN+rVV10 relaxation, perturbation theory with a field and Allen–Feldman sums in our DFT code (101 atoms): 525 s on 16 vCPUs (AMD EPYC)."]}